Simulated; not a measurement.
{"formula": "MgSi", "space_group": "Pnma", "property": "relaxed structure and formation energy", "method": {"name": "r²SCAN", "program": "dft", "known_error": "On alloys and other crystals with few anions or none in our tests, it missed measured formation enthalpies by 0.05 eV per atom and volumes by 1.5% on average. Its competing phases and elements may have used any of our builds. Put on one zero, their energies agreed within 0.13 meV per atom in nine of ten, but about one magnetic run in fifty ended in another state."}, "notes": ["A learned potential took the relaxation's first steps, and DFT finished it. No distortion of lower symmetry was looked for, except any that an order of spins or orbitals brings, so the crystal may be unstable against one.", "The hull is built from a list of measured and predicted phases of these elements, in the same method. Most of those were relaxed by a learned potential and then loosely by DFT, which in a few left the potential's cell as it was.", "The states at the Fermi level are averaged over about 0.1 eV.", "The formation energy is relative to hcp Mg and diamond Si."], "caution": "Some of these results are doubtful; see the notes after them.", "values": {"formation_energy_eV_per_atom": -0.037, "energy_above_hull_meV_per_atom": 116, "cohesive_energy_eV_per_atom": 3.23, "band_gap_eV": 0.0, "states_at_fermi_level_per_eV_per_atom": 0.27, "unenhanced_sommerfeld_coefficient_mJ_per_K2_per_mol_of_atoms": 0.63, "density_g_per_cm3": 2.31, "volume_Å3_per_atom": 18.86, "magnetic_order": "none", "dimensions_of_bonding": 3, "is_polar": false, "nearest_neighbours_Å": {"Si–Si": 2.37, "Mg–Si": 2.71}, "neighbours": {"Mg": "6 Si at 2.71 to 2.92 Å and 6 Mg (2 at 3.41 and 4 at 3.45 Å) [1 more Si at 3.38 Å]", "Si": "2 Si at 2.37 Å (99° apart) and 6 Mg at 2.71 to 2.92 Å [1 more Mg at 3.38 Å]"}, "lowest_mixture_of_other_formulas": [{"formula": "Mg2Si", "space_group": "Fm-3m", "share_of_atoms": 0.75, "formation_energy_eV_per_atom": -0.204, "structure_is_from": "the Materials Project"}, {"formula": "Si", "share_of_atoms": 0.25}], "energy_above_that_mixture_meV_per_atom": 116}, "structure": {"cell": {"a": 8.037, "b": 3.606, "c": 5.207}, "sites": [["Mg", "4c", 0.1653, 0.25, 0.1102], ["Si", "4c", 0.0597, 0.25, 0.616]], "relaxed_in": "r²SCAN", "before_relaxation": {"source": "a guess, made by putting other elements into another crystal's structure, and relaxing or resizing it with learned potentials", "space_group": "Pnma", "cell": {"a": 8.039, "b": 3.572, "c": 5.209}, "sites": [["Mg", "4c", 0.1651, 0.25, 0.1153], ["Si", "4c", 0.0596, 0.25, 0.6178]]}}, "notes_on_the_results": {"notes": ["Learned potentials relaxed some other structures of this formula and put them higher, and DFT didn't calculate them, so one may still be lower. The nearest is in space group P2_1/m, and is estimated to lie about 5 meV per atom higher.", "The relaxed crystal is itself among the listed phases, one built by analogy with a form of SrSi.", "No moments survive from a start with parallel spins.", "Its electrons could fill whole bands, but these overlap the next by at least 0.90 eV."]}, "run_times": {"relaxation_and_ground_state": ["The learned potential PET-MAD, first guess at the structure, which DFT may not use (8 atoms): 12 s on 4 vCPUs (AMD EPYC).", "r²SCAN single point, 4 runs (8 atoms): from 5 s (210 k-points, light settings) to 11 s (560 k-points) on 4 vCPUs (AMD EPYC), summing to 35 s.", "r²SCAN relaxation (8 atoms, 280 k-points, 7 steps): 6 s on 16 vCPUs (AMD EPYC).", "r²SCAN single point with band energies (8 atoms, 288 k-points, bands at 270 k-points): 7 s on 16 vCPUs (AMD EPYC).", "Together these used 6.6 vCPU-minutes."]}}